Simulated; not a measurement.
{"formula": "Hf3TiO8", "space_group": "I-42m", "property": "refractive index and optical absorption", "method": {"name": "r²SCAN by independent particles, moved to HSE06's gap, without excitons, local fields, phonons or spin–orbit coupling", "program": "dft", "known_error": "In our tests on 54 crystals with direct gaps over 1.2 eV, it missed the refractive index measured below the gap by 3% on average, while Abbe numbers were about a quarter too high, and absorption near the edge was often only half the measured."}, "notes": ["The onsets share the error of HSE06's gap. In our tests on 35 oxides of early transition metals to which it gave over 4 eV, HSE06's gap was always wider than the measured one, mostly an edge of absorption, by 1.0 eV on average.", "Coordinates of k are in the reciprocal axes of the conventional cell.", "The remaining notes are on the crystal's structure and ground state.", "In a wide-gap oxide of Ti, V, Nb, Ta, Mo or W, the gap in r²SCAN is typically 0 to 15% below the measured edge of absorption, by our tests."], "structure": {"cell": {"a": 5.012, "c": 10.408}, "sites": [["Hf", "2a", 0, 0, 0], ["Hf", "4d", 0, 0.5, 0.25], ["Ti", "2b", 0, 0, 0.5], ["O", "8i", 0.208, 0.208, 0.1572], ["O", "8i", 0.2238, 0.2238, 0.4084]], "relaxed_in": "r²SCAN", "starting_structure": "an ordered model of a disordered alloy, made by putting other elements into a structure from the Materials Project or the Crystallography Open Database and relaxing it with the learned potential PET-OMat"}, "values": {"refractive_index_at_long_wavelengths": 2.14, "electronic_permittivity": 4.59, "refractive_index_at_589_nm": 2.18, "refractive_index_at_589_nm_by_polarisation": {"across c": 2.22, "along c": 2.11}, "birefringence_at_long_wavelengths": 0.104, "birefringence_at_589_nm": 0.113, "abbe_number": 41, "onset_of_direct_absorption_at_1_per_μm_eV": 5.39, "onset_above_band_gap_eV": 0.23, "onset_of_direct_absorption_at_10_per_μm_eV": 5.51, "direct_absorption_at_589_nm_per_μm": 0, "efficiency_of_an_ideal_solar_cell_0.5_μm_thick_by_direct_absorption_percent": 0.0}, "ground_state": {"method": "r²SCAN", "program": "dft", "energy_above_hull_meV_per_atom": 35, "magnetic_order": "none"}, "notes_on_the_results": {"notes": ["Every transition is moved up by 1.30 eV, which makes the least direct gap 5.32 eV, as in HSE06. The band gap in HSE06 is 5.16 eV, and without phonons nothing is absorbed between the two.", "The transition across r²SCAN's least direct gap, at the zone-boundary point k = (0, 0, 1), is weak: its Kane energy 2|p|²/m is 0.22 eV, as a mean over polarisations (0.33 across c and 0.00 along c). That is summed over the 2 transitions within about 0.03 eV of the lowest. The first transition at that point whose mean Kane energy is 1 eV or more lies 2.07 eV higher.", "Some polarisation reaches 1 per μm at 5.37 eV, and at 5.45 eV all of them do, a spread of 0.09 eV. By axis, it is first reached at 5.37 eV across c and 5.45 eV along c.", "Up to 12 eV, the mean ε₂, smoothed, has peaks of 1.4 at 5.7 eV, 7.4 at 8.4 eV and 6.6 at 10.8 eV."]}, "run_times": {"this_property": ["HSE06 single point with band energies (12 atoms, 75 k-points, bands at 6 k-points): 25 s on 16 vCPUs (AMD EPYC).", "r²SCAN single point with independent-particle optics, 2 runs (12 atoms, 128 k-points): 16 s (1 k-point for the optics, 40 empty bands) and 2.7 min (52 empty bands) on 4 vCPUs (AMD EPYC).", "Together these used 19 vCPU-minutes."]}}